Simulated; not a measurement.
{"formula": "V2GaN", "space_group": "P6_3/mmc", "property": "magnetocrystalline anisotropy and orbital moments", "method": {"name": "r²SCAN with spin–orbit coupling, in the projected form, by second variation, summed by tetrahedra, without the spins' canting", "program": "dft", "known_error": "On 20 ferromagnetic metals in our tests, given their measured structures and orders, it had the measured easy direction for 16 and the anisotropy constant within a factor of two for 10, but another order can reverse its sign. r²SCAN has no unique form for spins that can tilt. On 60 random magnets with small cells, in the DFT code but with smearing, older PAW data and coarser k-meshes, the spin–orbit part in its multicollinear form, which we trust less, differed from the projected form's by a median of 21%, and had the other sign for 6."}, "notes": ["The anisotropy is for 0 K, and includes the dipolar energy. We haven't tested the orbital moments against measurements.", "The remaining notes are on the crystal's structure and ground state.", "r²SCAN can give a metal moments that are too large, or that the real one lacks, and can choose the wrong order."], "caution": "The crystal's structure or ground state is in some doubt; see the notes after the results.", "values": {"anisotropy_constant_MJ_per_m3": 0.12, "anisotropy_energy_meV_per_magnetic_atom": 0.017, "easy_axis": "c", "hard_axis": "[120]", "direction_is_clear_of_the_k_point_error": true, "orbital_moments_μB": {"spins along c": {"V": -0.011}, "spins along a": {"V": -0.013}}}, "structure": {"cell": {"a": 2.876, "c": 13.023}, "sites": [["V", "4f", "1/3", "2/3", 0.587], ["Ga", "2c", "1/3", "2/3", 0.25], ["N", "2a", 0, 0, 0]], "relaxed_in": "r²SCAN", "starting_structure": "a calculated one from the Materials Project"}, "ground_state": {"method": "r²SCAN", "program": "dft", "energy_above_hull_meV_per_atom": 7, "magnetic_order": "antiferromagnetic"}, "notes_on_the_results": {"notes": ["In the calculated order, spins are opposed in 1/3 of the V–V pairs at 2.81 Å and in 2/3 at 2.88 Å. The real crystal's pattern can be another.", "Spin–orbit coupling is added to the collinear state by second variation. In r²SCAN the spin moments within atomic spheres are V ±0.84 μB.", "The easiest direction is c. Spins along a cost 0.0174 meV per magnetic atom more, and along [120], the hardest, 0.0197. The barrier between the first two is K = 0.120 MJ/m³, to within about 0.005 from the k-points and how they are summed. The order has less symmetry than the crystal, and this is for the domain whose spins are reversed by the shortest step along [110] and kept by that along a.", "In meV per magnetic atom, the energy along a less that along c is made of +0.0184 from spin–orbit coupling in second variation with smearing, +0.0013 from removing the smearing and −0.0023 from the dipolar fields between the atoms (without a sample's shape). Half the change in each element's spin–orbit energy is V +0.0170, Ga +0.0014, N +0.0001. That splits what two elements cause together equally between them, and would add up to the first part if second order were exact.", "Orbital moments are means over a site's atoms, projected on orthogonalised (Löwdin) atomic orbitals, in second variation, and positive where parallel to the atom's spin.", "The dipolar part is summed over the spin density of the run without spin–orbit coupling. It leaves out each atom's field on itself, taking an atom to be all the points that lie nearest to it. With touching spheres as the atoms, it would be −0.0013 meV per magnetic atom, in place of −0.0023.", "In its projected form, r²SCAN sees the spin density only along the direction that is being tested, so a tilt of the spins away from that direction has no exchange field. Symmetry lets the spins cant when they lie along some of these directions. The projected form leaves out the energy of that canting, which can exceed the whole anisotropy, and reverse its sign.", "The finest k-mesh has 2,352 points. The directions' energies are summed on it by tetrahedra, which have no smearing but converge more slowly with the k-mesh. The density, the spin and orbital moments and the elements' shares have a Gaussian smearing of 0.1 eV. The PAW data and the cutoff, of 561 eV, are the defaults of the DFT code.", "The remaining notes are on the crystal's structure and ground state.", "In its magnetic order, a distortion strains the crystal by up to 0.3% and shifts atoms by up to 0.01 Å, which is averaged out in the structure that is given."]}, "run_times": {"this_property": ["r²SCAN single point (16 atoms, 294 k-points, spin-polarised): 24 s on 8 vCPUs (Intel Xeon).", "NumPy and SciPy, dipolar sum over the spin density: 4 s on 8 vCPUs (Intel Xeon).", "r²SCAN single point with force-theorem magnetic anisotropy, continued from the converged state (16 atoms, 294 k-points, 2,352-point k-mesh for the non-self-consistent bands, spin-polarised): 4.6 min on 8 vCPUs (Intel Xeon).", "Together these used 41 vCPU-minutes."]}}